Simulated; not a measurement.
{"formula": "CaMnSn", "space_group": "P4/nmm", "property": "surface energy and band edges", "of": {"face": "(1 0 0)", "termination": "CaMnSn, with CaMnSn at 2.25 Å beneath it as cut"}, "method": {"name": "r²SCAN on a slab, with HSE06 for the band edges that are marked so", "program": "dft", "known_error": "Magnets with a gap are untested, and on ten faces of other crystals ionisation energies were on average 0.8 eV too low in r²SCAN and 0.4 eV off in HSE06, and up to 1.7 and 1.1 too low."}, "notes": ["The slab was started in the crystal's magnetic order, and no other was tried at the face.", "The band edges are the crystal's own, and leave out the face's states in the gap.", "The moments are sizes, for each element's outermost atoms, however deep those lie. Each is within a sphere whose radius is about 0.4 of its atom's shortest bond, so a change in that bond at the face changes the value by that alone.", "The slab's atoms weren't shaken in DFT, so any distortion that orders the orbitals at the face may have been missed. In our tests with a U on six faces whose ions have a choice of orbitals, shaking lowered two surface energies, by 12 and 23%.", "The slab is bare and stoichiometric. A learned potential (PET-OMat) chose its cut and starting positions, from which r²SCAN relaxed it, with its middle held. A reconstruction may have been missed.", "The values leave out spin–orbit coupling.", "The remaining notes are on the crystal's structure and ground state.", "r²SCAN can choose the wrong magnetic order, or give one to a crystal that really has none."], "caution": "Some of these results are doubtful; see the notes after them.", "values": {"surface_energy_J_per_m2": 1.02, "ionisation_energy_eV": 3.63, "electron_affinity_eV": 3.34, "ionisation_energy_hse06_eV": 3.76, "electron_affinity_hse06_eV": 3.28, "gap_at_face_eV": 0.14, "filled_surface_states_above_valence_top_eV": 0.16, "tensile_surface_stress_averaged_over_directions_N_per_m": 0.2, "outer_atoms_move_out_from_slab_middle_A": {"Ca": -0.07, "Mn": -0.23, "Sn": 0.03}, "moment_within_spheres_of_topmost_atoms_μB": {"Mn": 4.18}, "their_moment_within_spheres_in_the_crystal_μB": {"Mn": 4.13}}, "structure": {"origin_choice": 2, "cell": {"a": 4.507, "c": 7.428}, "sites": [["Ca", "2c", 0.25, 0.25, 0.3267], ["Mn", "2a", 0.75, 0.25, 0], ["Sn", "2c", 0.25, 0.25, 0.7737]], "relaxed_in": "r²SCAN", "starting_structure": "a measured one from the Crystallography Open Database", "slab": {"atoms": 60, "thickness_A": 22.5, "surface_cell": {"a": 4.51, "b": 14.86, "gamma": 90.0}}}, "ground_state": {"method": "r²SCAN", "program": "dft", "energy_above_hull_meV_per_atom": 0, "magnetic_order": "antiferromagnetic"}, "notes_on_the_results": {"notes": ["Those differ slightly, which adds to the error of any difference between the runs, and can by itself fail a check.", "The cut breaks 11.9 Ca–Sn (3.27 Å) and 6.0 Mn–Sn (2.81 Å) bonds per nm², besides 6.0 Ca–Ca (4.10 Å), 6.0 Ca–Mn (3.31 Å) and 6.0 Mn–Mn (3.19 Å) contacts, for the two new faces together.", "Another cut of this face gives 1.23 J/m².", "The remaining notes are on the crystal's structure and ground state.", "Calculated moments can open a gap as narrow as this crystal's in one that is really a metal, as r²SCAN's do in TaSe₂, though a real gap may also be wider."]}, "run_times": {"this_property": ["The learned potential PET-OMat, first guess at the structure, which DFT may not use (12 atoms): 11 s on 4 vCPUs (AMD EPYC).", "The learned potential PET-OMat, screening and relaxations of candidate slabs, 3 runs (at most 96 atoms): from 57 s (1 face) to 2.7 min (12 faces) on 16 vCPUs (AMD EPYC), summing to 5.0 min.", "r²SCAN relaxation in a fixed cell, 12 runs (spin-polarised, cell with vacuum): from 17 s (12 atoms, 25 k-points, 5 steps) to 5.3 min (60 atoms, 24 k-points, 4 steps) on 16 vCPUs (AMD EPYC), summing to 22 min.", "r²SCAN single point, 5 runs (12 atoms, spin-polarised): from 19 s (147 k-points) to 33 s (112 k-points) on 4 vCPUs (AMD EPYC), summing to 2.1 min.", "r²SCAN single point, 15 runs (spin-polarised): from 22 s (36 atoms, 4 k-points, cell with vacuum) to 6.4 min (60 atoms, 48 k-points, cell with vacuum) on 16 vCPUs (AMD EPYC), summing to 23 min.", "r²SCAN single point with band energies, 3 runs (spin-polarised, cell with vacuum): from 55 s (24 atoms, 49 k-points, bands at 28 k-points) to 3.1 min (60 atoms, 14 k-points, bands at 18 k-points) on 16 vCPUs (AMD EPYC), summing to 7.1 min.", "r²SCAN single point with band energies, 2 runs (12 atoms, bands at 1 k-point, spin-polarised): 11 s (36 k-points) and 16 s (98 k-points) on 4 vCPUs (AMD EPYC).", "HSE06 single point with band energies, 2 runs (12 atoms, 36 k-points, spin-polarised): 45 s (bands at 3 k-points) and 49 s (bands at 4 k-points) on 16 vCPUs (AMD EPYC).", "HSE06 single point (12 atoms, 36 k-points, spin-polarised): 89 s on 16 vCPUs (AMD EPYC).", "HSE06 single point, 5 runs (spin-polarised, cell with vacuum): from 61 s (12 atoms, 16 k-points) to 10 min (36 atoms, 10 k-points) on 16 vCPUs (AMD EPYC), summing to 32 min.", "Together these used 25 vCPU-hours.", "These runs were for 5 cuts of its faces together."]}}